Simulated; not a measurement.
{"formula": "MoAs2S", "space_group": "C2/m", "property": "electric field gradients and quadrupole couplings", "method": {"name": "r²SCAN", "program": "dft", "known_error": "In our tests on 74 crystals, 83 quadrupole couplings of various elements lay typically 10% from the measured ones, and within 25% four times in five, though small ones can be far off."}, "notes": ["The gradients are for atoms at rest. Vzz is the tensor's principal value of largest size. A coupling is the size of eQVzz/h, for the isotope's tabulated quadrupole moment Q (Stone, IAEA, INDC(NDS)-0833, 2021). A site's number counts its element's sites in the structure's order."], "caution": "Some of these results are doubtful; see the notes after them.", "structure": {"cell": {"a": 16.654, "b": 3.064, "c": 6.314, "beta": 92.68}, "sites": [["Mo", "4i", 0.2446, 0, 0.3222], ["As", "4i", 0.0273, 0, 0.8239], ["As", "4i", 0.1717, 0, 0.9323], ["S", "4i", 0.3542, 0, 0.5819]], "relaxed_in": "r²SCAN", "starting_structure": "a calculated one from the Alexandria database"}, "values": {"sites": {"Mo": {"Vzz_1e21_V_per_m2": 2.81, "asymmetry": 0.95, "isotope": "95Mo", "quadrupole_coupling_size_MHz": 1.49, "highest_NQR_line_MHz": 0.398}, "As1": {"Vzz_1e21_V_per_m2": -10.6, "asymmetry": 0.07, "Vzz_axis": "along c", "isotope": "75As", "quadrupole_coupling_size_MHz": 79.9, "highest_NQR_line_MHz": 40.0}, "As2": {"Vzz_1e21_V_per_m2": -21.7, "asymmetry": 0.56, "Vzz_axis": "at 83° to its shortest bond (to As)", "isotope": "75As", "quadrupole_coupling_size_MHz": 163, "highest_NQR_line_MHz": 85.6}, "S": {"Vzz_1e21_V_per_m2": -4.37, "asymmetry": 0.11, "isotope": "33S", "quadrupole_coupling_size_MHz": 7.33, "highest_NQR_line_MHz": 3.67}}}, "ground_state": {"method": "r²SCAN", "program": "dft", "energy_above_hull_meV_per_atom": 62, "magnetic_order": "none"}, "notes_on_the_results": {"notes": ["By Löwdin's projections, As1's p orbital along the axis of Vzz holds 1.12 electrons, and the two across it 1.01 each on average; As2's p orbital along the axis of Vzz holds 1.35 electrons, and the two across it 1.02 each on average. These counts move charge from anions to cations, so they compare only between sites with like neighbours, and to about 0.03 electron. In our tests such counts followed large changes of a gradient, but not always those of about 10%.", "At Mo and S, a coarser mesh of k-points may change the gradient by up to a quarter, or by 0.04 × 10²¹ V/m² where it is small.", "Where the asymmetry is near 1, Vzz's sign and axis say little."]}, "run_times": {"this_property": ["r²SCAN single point with electric field gradients, 2 runs (8 atoms): 18 s (1,260 k-points) and 30 s (2,880 k-points) on 16 vCPUs (AMD EPYC).", "r²SCAN single point (8 atoms, 640 k-points): 11 s on 16 vCPUs (AMD EPYC).", "Together these used 16 vCPU-minutes."]}}